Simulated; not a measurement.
{"reaction": "[MoO₃F(OH)(H₂O)]²⁻ + e⁻ ⇌ [MoO₂F(OH)₃]³⁻", "what": "Reduction of Mo(VI) with 1 × fluoride, at a net charge of −2, to Mo(V), with no proton", "ligand": {"name": "fluoride", "as_a_neutral_molecule": "HF", "SMILES_without_its_movable_protons,_and_with_its_donors_numbered": "[F-:1]"}, "about": "An equilibrium in water at 25 °C and infinite dilution, of the sort that decides what wet etches, cleans and polishes dissolve and keep in solution. A complex here has one central atom, and is given in its lowest form found, with whatever number of bound waters that has. Ions and ligands are crossed to fill series, so many of these species would really precipitate, polymerise or react further, or form too slowly to be seen, and none of that is considered.", "series": ["Reduction of M(VI) with 1 × fluoride, at a net charge of −2, to M(V), with no proton", "Reduction of Mo(VI) with 1 × L, at a net charge of −2, to Mo(V), with no proton", "Reduction of Mo(VI) with n × fluoride, at a net charge of −2, to Mo(V), with no proton", "Reduction of Mo(VI) with 1 × fluoride, at a net charge of q, to Mo(V), with no proton"], "method": {"solvent": "There are two models of the water, both inside a continuum. The fuller one gives each solute 12 explicit outer waters, beyond any that are bound to its centre. The other has no outer waters. The continuum has no hydrogen bonds, and hydrates small or highly charged ions too weakly, so without outer waters a reaction that neutralises charge is often too favourable by many powers of ten.", "structures": "The learned potential OrbMol-v2, with a cheap continuum and corrections from DFT, searched the number of bound waters, the donors, the protons' places, the shape and the conformation. The lowest forms were then relaxed in B3LYP-D4 by PySCF, in C-PCM water with SMD's radii, with def2-SVP on H to F, def2-TZVP on heavier atoms (less the main groups' f functions), and diffuse functions on N, chalcogens and halogens. They were ranked by their free energy in ωB97M-V, the main method, less 8 kJ/mol for each bound water, which is our estimate of its gain from outer waters. The lowest was given outer waters, as were any close second and any likely form with one or two more bound waters, which may last only among outer ones. The lowest of those was then taken, by that method and the potential's vibrations, or by DFT's own where those were in doubt. It's used in every method. The model with no outer waters uses the form from which that cluster was begun, which needn't be its own lowest. Except under its clusters, a species is described below as it is with no outer waters.", "outer_waters": "The learned potential searched about 250 arrangements of the outer waters on that form, and B3LYP-D4 relaxed the whole of the likeliest cluster in which the solute keeps its protons and ligands. Its vibrations are from one-sided differences of DFT's forces, less the potential's estimate of their anharmonic error. A solute X has the chemical potential of X(H₂O)₁₂, less that of (H₂O)₁₂ at a twelfth of the liquid's concentration. One minimum so stands for the liquid's many arrangements. Bound waters may come off as it relaxes, which leaves more than 12 outer ones, and those further ones are subtracted at water's own chemical potential. The solute's conformation isn't searched again among the waters, so it may keep an inner hydrogen bond that they would really open. A free ligand, or an ion with only water's ligands, usually has the mean of two or three independent searches. Any CCSD(T) value with outer waters is ωB97M-V's, plus what CCSD(T) changes in the reaction without them, in which each proton is for this counted as H₃O⁺ less H₂O. There is none if a species has another form among the waters.", "free_energies": "All methods share the terms for nuclear motion: a rigid rotor with B3LYP-D4's unscaled harmonic vibrations, from differences of its forces, with Grimme's free-rotor entropy for modes under about 100 cm⁻¹. Small imaginary wavenumbers, which waters' nearly free turns often give, count as real. The terms include the spin's multiplicity and the symmetry number, which for a complex and its clusters is that of its donors on the nearest ideal polyhedron, halved if it's chiral and its ligand isn't. A linear complex has the whole molecule's, if that is larger. Other forms, conformers and orbital degeneracy aren't counted. Solutes are at 1 mol/L, and water is the pure liquid.", "stand_ins": "So it searched again, with a closed-shell element standing in for the centre, for the forms and outer waters of [MoO₃F(OH)]²⁻, and for the forms and outer waters of [MoO₂F(OH)₃]³⁻. DFT relaxed both results with the real element, and the second was taken if it was clearly lower or a new form.", "energies": "Final energies are single points by PySCF, in the def2-TZVPD basis with density fitting, in SMD's continuum of water at 25 °C, with SMD18's radii for Br and I and at least 2 Å for each metal. Elements past Kr have def2's scalar-relativistic core potentials, and there is no other relativity, no spin–orbit coupling and no counterpoise correction. The second continuum is C-PCM, with 1.2 times the van der Waals radii (1.32 Å for H, and at least 2.4 Å for metals) and no surface tensions. The values in a vacuum are on the same structures. There most ions with two or more negative charges don't bind their last electrons, which only the basis holds in. Open shells are unrestricted. Several fillings of the centre's open shell were tried where its levels lie close.", "water": "With outer waters, a water molecule's chemical potential is the step from (H₂O)₁₂ to (H₂O)₁₃, by the means of about 16 searches of each. Without them, it's that of one molecule in the continuum, at 55.34 mol/L.", "protons": "With outer waters, the proton's chemical potential is calculated, as the step from (H₂O)₁₂ to H⁺(H₂O)₁₂. Without them it isn't calculated: its hydration free energy is −1112.5 kJ/mol, which Tissandier and colleagues derived from measurements (as given by Kelly, Cramer and Truhlar, J. Phys. Chem. B 111, 408).", "electrons": "The electron is at the standard hydrogen electrode, with H₂ gas at 1 bar calculated in the same method.", "properties": "Charges, spins and Wiberg's bond orders are of ωB97M-V's orbitals in SMD, in intrinsic atomic orbitals that are built on the free atoms' Hartree–Fock orbitals. The frontier levels are that calculation's too, where the lowest empty one is often a diffuse state, and the dipole is about the centre of mass.", "tests": "Of 464 species that were searched again with twice the starts, 13 came out over 14 kJ/mol lower with outer waters, which is 2.5 powers of ten in a constant, and 13 as much higher. The largest fall was 25 kJ/mol. Of 925 searches of outer waters on ions that had several, 1 ended over 25 kJ/mol above their middle one, or the lower of two. Such a stray is left out, but wouldn't be noticed in a complex with a ligand, which nearly always has only one. In 189 reactions with no outer waters, ωB97M-V/def2-QZVPPD was 2.9 kJ/mol from the main method on average (4.2% of their free energies' mean size). In 189 reactions with no outer waters, ωB97M-V by Psi4 was 0.9 kJ/mol from the main method on average (1.3% of their free energies' mean size).", "runs": "The runs below include those on rival forms, whose warnings needn't apply to the forms that are used."}, "results": [{"model": "with 12 outer waters", "equation": "[MoO₃F(OH)(H₂O)]²⁻ + e⁻ ⇌ [MoO₂F(OH)₃]³⁻", "known_error": "Against 76 potentials that were measured, or follow from measured constants, ωB97M-V's values with 12 outer waters were 0.20 V off on average (34% of their mean size), with a mean error of +0.12. The other methods' average misses were: PBE0-D3(BJ) 0.19, r²SCAN-D4 0.31, CCSD(T) 0.08 (on 12). Between like-charged cases that differ only in the ion or the ligand, the 104 changes were off by 35% of their measured mean size, and 96% of the 83 of 0.2 V or more had the right sign. Within one oxidation state, the 46 changes were off by 14% of their measured mean size, and 100% of the 35 of 0.2 V or more had the right sign. The check of ωB97M-V, whose marks were 0.3 V, 50% and 85%, was passed. Too few have this case's charges or this ion or this ligand to give an error for those.", "scatter": "Independent searches of one solute's outer waters scatter by about 6 kJ/mol, which here is a standard deviation of about 0.08 in the value.", "standard potential against the hydrogen electrode, in V": {"ωB97M-V": -0.77, "PBE0-D3(BJ)": -0.87, "r²SCAN-D4": -1.1}, "agreement": "The 3 methods agree in sign, and span 0.33, or 43% of ωB97M-V's value. They share the structures and the model of the water, whose errors aren't in that spread."}, {"model": "with no outer waters", "equation": "[MoO₃F(OH)]²⁻ + H₂O + e⁻ ⇌ [MoO₂F(OH)₃]³⁻", "known_error": "Against 76 potentials that were measured, or follow from measured constants, ωB97M-V's values with no outer waters were 0.47 V off on average (83% of their mean size), with a mean error of +0.43. The other methods' average misses were: PBE0-D3(BJ) 0.36, r²SCAN-D4 0.27, LC-ωPBE-D3(BJ) 0.44, CCSD(T) 0.29 (on 12). Between like-charged cases that differ only in the ion or the ligand, the 104 changes were off by 29% of their measured mean size, and 99% of the 83 of 0.2 V or more had the right sign. Within one oxidation state, the 46 changes were off by 18% of their measured mean size, and 100% of the 35 of 0.2 V or more had the right sign. The check of ωB97M-V, whose marks were 0.3 V, 50% and 85%, was missed. Too few have this case's charges or this ion or this ligand to give an error for those.", "standard potential against the hydrogen electrode, in V": {"ωB97M-V": -1.63, "PBE0-D3(BJ)": -2.03, "r²SCAN-D4": -2.22, "LC-ωPBE-D3(BJ)": -1.78}, "agreement": "The 4 methods agree in sign, and span 0.59, or 36% of ωB97M-V's value. They share the structures and the model of the water, whose errors aren't in that spread.", "in_another_continuum": {"ωB97M-V in C-PCM": -2.1}}], "free_energy's_parts_kJ_per_mol, with H₂ as the reductant": {"ωB97M-V energy in a vacuum": 2286.4, "ωB97M-V SMD solvation": -1018.1, "the protons' cited hydration": -1112.5, "B3LYP-D4 nuclear motion, with spin and symmetry": 1.4, "total with no outer waters": 157.2, "ωB97M-V change to the model with outer waters": -83.0, "total with 12 outer waters": 74.2}, "species": [{"species": "[MoO₃F(OH)]²⁻", "spin": "singlet", "coordination_number": 5, "shape": "distorted trigonal bipyramidal", "opposite_each_other": ["F and O"], "bonds_to_the_centre": [{"donor": "F", "B3LYP-D4_lengths_Å": [2.148], "ωB97M-V_bond_orders": [0.29]}, {"donor": "O", "B3LYP-D4_lengths_Å": [1.752, 1.752, 1.754], "ωB97M-V_bond_orders": [1.43, 1.43, 1.47]}, {"donor": "OH", "B3LYP-D4_lengths_Å": [2.001], "ωB97M-V_bond_orders": [0.59]}], "ωB97M-V_charges_e": {"Mo": 1.87, "F": -0.76, "O, on average": -0.85, "OH": -0.57}, "most_positive_proton": {"on": "O", "ωB97M-V_charge_e": 0.379, "B3LYP-D4_bond_length_Å": 0.971}, "ωB97M-V_levels_eV": {"highest filled": -9.739, "lowest empty": 0.994}, "ωB97M-V_dipole_D": 1.94, "ωB97M-V_SMD_solvation_energy_kJ_per_mol": -905.9, "B3LYP-D4_zero_point_energy_kJ_per_mol": 61.6, "symmetry_number": 1, "searched": {"relaxations by the learned potential": 396, "constitutions ranked by DFT": 14, "forms that DFT began to relax": 12}, "B3LYP-D4_harmonic_wavenumbers_cm⁻¹": "106 189 257 259 308 341 346 371 472 543 792 816 827 913 3755", "B3LYP-D4_atoms_Å": "Mo 0.000 0.000 0.000; F 1.125 1.268 1.319; O -1.137 -0.537 -1.223; O -0.511 -0.882 1.426; O 1.535 -0.596 -0.599; O -0.616 1.868 -0.368; H -0.105 2.442 0.225", "forms_compared_with_outer_waters": {"about": "Each is from its own search, and as DFT left it. Their free energies are by ωB97M-V and the learned potential's vibrations, and are unsure by about 10 kJ/mol. ", "forms": [{"form": "[MoO₃F(OH)(H₂O)]²⁻", "spin": "singlet", "shape": "octahedral", "donors": {"F": 1, "O": 3, "OH": 1, "H₂O": 1}, "free_energy_kJ_per_mol": 0}, {"form": "[MoO₃F(OH)]²⁻", "spin": "singlet", "shape": "trigonal bipyramidal", "donors": {"F": 1, "O": 3, "OH": 1}, "free_energy_kJ_per_mol": 7}]}, "its_clusters_with_outer_waters": [{"its_form_in_this_cluster": {"form": "[MoO₃F(OH)(H₂O)]²⁻", "spin": "singlet", "shape": "octahedral", "donors": {"F": 1, "O": 3, "OH": 1, "H₂O": 1}}, "hydrogen_bonds_given_to_the_outer_waters": 3, "hydrogen_bonds_taken_from_them": 11, "ωB97M-V_charge_on_them_e": -0.59, "B3LYP-D4_bonds_to_the_centre_Å": {"F": [2.22], "O": [1.733, 1.746, 1.767], "OH": [2.058], "H₂O": [2.522]}, "ωB97M-V_chemical_potential_less_that_with_no_outer_waters_kJ_per_mol": -12.9}], "the_first_cluster's_B3LYP-D4_atoms_Å": "Mo 0.000 0.000 0.000; F 0.677 1.263 1.696; O -0.986 -0.704 -1.257; O 0.093 -1.285 1.209; O 1.586 0.048 -0.698; O -0.624 1.889 -0.527; H -0.334 2.621 0.047; O -2.173 0.282 1.249; H -1.980 0.571 2.172; H -2.708 0.991 0.834; O -0.917 -4.096 -1.854; H -0.957 -5.062 -1.896; H -1.157 -3.876 -0.918; O -0.302 -0.070 -3.897; H -0.556 -0.409 -3.013; H -0.157 0.886 -3.722; O 0.057 2.580 -3.037; H -0.644 3.172 -3.349; H -0.200 2.350 -2.102; O 4.157 0.414 0.316; H 3.920 0.574 1.253; H 3.283 0.272 -0.108; O -1.566 -3.420 0.730; H -2.436 -2.961 0.670; H -0.937 -2.690 0.943; O 3.001 0.751 2.867; H 3.182 1.394 3.568; H 2.130 1.010 2.478; O -3.272 2.023 -0.627; H -2.276 2.089 -0.690; H -3.600 2.931 -0.556; O 0.433 3.888 1.382; H 0.601 2.962 1.666; H -0.291 4.193 1.950; O -3.876 -1.832 0.640; H -3.328 -1.119 1.039; H -3.969 -1.510 -0.284; O -1.102 1.010 3.669; H -1.337 1.885 4.012; H -0.340 1.167 3.064; O -3.661 -0.504 -1.859; H -2.696 -0.658 -1.745; H -3.759 0.413 -1.529; O 2.097 -1.938 2.964; H 2.522 -1.063 3.075; H 1.362 -1.748 2.335"}, {"species": "[MoO₂F(OH)₃]³⁻", "spin": "doublet", "spins_tried": ["doublet"], "ωB97M-V_⟨S²⟩": 0.753, "coordination_number": 6, "shape": "distorted octahedral", "opposite_each_other": ["F and O", "O and OH", "OH and OH"], "bonds_to_the_centre": [{"donor": "F", "B3LYP-D4_lengths_Å": [2.175], "ωB97M-V_bond_orders": [0.28]}, {"donor": "O", "B3LYP-D4_lengths_Å": [1.761, 1.811], "ωB97M-V_bond_orders": [1.51, 1.33]}, {"donor": "OH", "B3LYP-D4_lengths_Å": [2.087, 2.087, 2.172], "ωB97M-V_bond_orders": [0.48, 0.48, 0.38]}], "ωB97M-V_charges_e": {"Mo": 1.72, "F": -0.78, "O, on average": -0.94, "OH, on average": -0.69}, "ωB97M-V_spin_on_the_centre": 0.84, "most_positive_proton": {"on": "O", "ωB97M-V_charge_e": 0.357, "B3LYP-D4_bond_length_Å": 0.968}, "ωB97M-V_levels_eV": {"highest filled": -6.391, "lowest empty": 1.084}, "ωB97M-V_dipole_D": 4.4, "ωB97M-V_SMD_solvation_energy_kJ_per_mol": -1954.8, "B3LYP-D4_zero_point_energy_kJ_per_mol": 115.8, "symmetry_number": 1, "searched": {"relaxations by the learned potential": 264, "constitutions ranked by DFT": 8, "forms that DFT began to relax": 14}, "other_forms": [{"form": "[MoO₃F(OH)]³⁻", "spin": "doublet", "shape": "trigonal bipyramidal", "donors": {"F": 1, "OH": 1, "O": 3}, "free_energy_above_it_with_no_outer_waters_kJ_per_mol": {"ωB97M-V": 21.3, "PBE0-D3(BJ)": 12.8, "r²SCAN-D4": 20.4, "LC-ωPBE-D3(BJ)": 18.7}}], "B3LYP-D4_harmonic_wavenumbers_cm⁻¹": "133 142 180 198 203 233 247 268 282 303 306 324 352 383 403 438 635 668 706 738 836 3789 3790 3798", "B3LYP-D4_atoms_Å": "Mo 0.000 0.000 0.000; F -0.774 -0.020 2.032; O 1.107 -1.341 0.508; O 1.395 1.380 0.713; O 0.246 0.423 -1.691; O -1.532 1.538 0.075; O -1.474 -1.420 -0.409; H -2.342 -0.992 -0.392; H -1.843 1.493 0.990; H 0.948 2.218 0.898", "its_clusters_with_outer_waters": [{"hydrogen_bonds_given_to_the_outer_waters": 2, "hydrogen_bonds_taken_from_them": 12, "ωB97M-V_charge_on_them_e": -0.98, "B3LYP-D4_bonds_to_the_centre_Å": {"F": [2.185], "O": [1.741, 1.851], "OH": [2.037, 2.074, 2.149]}, "ωB97M-V_chemical_potential_less_that_with_no_outer_waters_kJ_per_mol": -93.9}], "the_first_cluster's_B3LYP-D4_atoms_Å": "Mo 0.000 0.000 0.000; F -0.195 -0.139 2.171; O 0.727 -1.699 0.118; O 1.838 0.778 0.406; O -0.047 0.488 -1.671; O -0.924 1.865 0.535; O -1.874 -0.888 -0.024; H -2.576 -0.218 0.002; H -1.193 1.903 1.467; H 1.805 1.742 0.530; O 0.983 3.687 0.411; H 0.213 3.039 0.426; H 1.093 3.921 -0.522; O -2.429 -3.190 1.244; H -2.307 -2.295 0.822; H -1.798 -3.731 0.723; O -0.391 -4.031 -0.530; H -0.949 -3.732 -1.274; H 0.044 -3.175 -0.241; O 4.088 -0.598 -0.056; H 3.297 -0.002 0.064; H 3.875 -1.328 0.561; O -1.940 -2.346 -2.349; H -1.936 -1.801 -1.518; H -1.105 -2.107 -2.804; O 2.727 -2.428 1.689; H 1.941 -2.162 1.119; H 2.820 -3.381 1.551; O -2.405 0.629 -3.099; H -2.630 -0.317 -3.079; H -1.529 0.652 -2.649; O -3.337 1.859 -0.672; H -2.441 1.915 -0.236; H -3.148 1.453 -1.542; O 2.486 -2.361 -1.794; H 3.223 -1.776 -1.533; H 1.809 -2.153 -1.090; O 0.523 -1.444 -3.558; H 1.287 -1.845 -3.086; H 0.339 -0.651 -3.006; O -0.764 -2.455 3.378; H -1.381 -2.818 2.704; H -0.488 -1.600 2.973; O -1.635 1.563 3.527; H -2.544 1.228 3.523; H -1.100 0.850 3.093"}], "run_times": ["a search by a learned potential (OrbMol-v2, with a cheap continuum), with single points by B3LYP-D4 in C-PCM water in PySCF, 2 runs (3 to 13 atoms): 18 to 69 s each on 8 vCPUs (AMD EPYC, Intel Xeon).", "relaxation of the likeliest forms by B3LYP-D4 in C-PCM water, in PySCF, 3 runs (3 to 10 atoms): 17 to 173 s each on 4 vCPUs (AMD EPYC).", "a search by a learned potential (OrbMol-v2, with a cheap continuum), with single points and forces by B3LYP-D4 in C-PCM water in PySCF, 2 runs (13 atoms): 159 to 167 s each on 8 vCPUs (AMD EPYC, Intel Xeon).", "relaxation of the likeliest forms by B3LYP-D4 in C-PCM water, in PySCF, 3 runs (10 to 13 atoms): 96 to 550 s each on 8 vCPUs (AMD EPYC).", "a search by a learned potential (OrbMol-v2, with a cheap continuum and a closed-shell stand-in for the centre), with single points and forces by B3LYP-D4 in C-PCM water in PySCF, 2 runs (13 atoms): 138 to 159 s each on 8 vCPUs (AMD EPYC, Intel Xeon).", "vibrations by B3LYP-D4 in C-PCM water, in PySCF, 4 runs (2 to 7 atoms): 5 to 109 s each on 4 vCPUs (AMD EPYC).", "def2-TZVPD single points in PySCF, in four functionals in SMD water, and in ωB97M-V also in C-PCM and a vacuum, 9 runs (2 to 10 atoms): 5 to 825 s each on 4 vCPUs (AMD EPYC).", "a search for forms with more bound waters by a learned potential (OrbMol-v2, with a cheap continuum), with single points by B3LYP-D4 in C-PCM water in PySCF (13 atoms): 43 s on 8 vCPUs (AMD EPYC).", "a search of outer waters by a learned potential (OrbMol-v2, with a cheap continuum), 3 runs (43 to 46 atoms): 603 to 841 s each on 32 vCPUs (AMD EPYC, Intel Xeon).", "relaxation with outer waters by B3LYP-D4 in C-PCM water, in PySCF, 6 runs (43 to 46 atoms): 760 to 3,305 s each on 16 vCPUs (AMD EPYC, Intel Xeon).", "a search of outer waters by a learned potential (OrbMol-v2, with a cheap continuum), with a closed-shell stand-in for the centre, 3 runs (43 to 46 atoms): 960 to 1,202 s each on 32 vCPUs (AMD EPYC).", "def2-TZVPD single points in PySCF, in three functionals in SMD water, 3 runs (43 to 46 atoms): 686 to 1,234 s each on 16 vCPUs (AMD EPYC).", "vibrations with outer waters by B3LYP-D4 in C-PCM water, in PySCF, 4 runs (46 atoms): 1,251 to 2,258 s each on 32 vCPUs (AMD EPYC).", "vibrations by B3LYP-D4 in C-PCM water, in PySCF (10 atoms): 167 s on 16 vCPUs (AMD EPYC).", "relaxation by B3LYP-D4 in C-PCM water, in PySCF (2 atoms): 17 s on 4 vCPUs (AMD EPYC)."]}